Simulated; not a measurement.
{"formula": "HfFeRh4Zn2", "space_group": "P4/mmm", "property": "magnetocrystalline anisotropy and orbital moments", "method": {"name": "r²SCAN with spin–orbit coupling, in the projected form, by second variation, summed by tetrahedra", "program": "dft", "known_error": "On 20 ferromagnetic metals in our tests, given their measured structures and orders, it had the measured easy direction for 16 and the anisotropy constant within a factor of two for 10, but another order can reverse its sign. r²SCAN has no unique form for spins that can tilt. On 60 random magnets with small cells, in the DFT code but with smearing, older PAW data and coarser k-meshes, the spin–orbit part in its multicollinear form, which we trust less, differed from the projected form's by a median of 21%, and had the other sign for 6. In the projected form, second variation came within 10% of self-consistent runs for 56 of the 58 of those that had both."}, "notes": ["With so heavy an element, second variation can be a third off a self-consistent result.", "The anisotropy is for 0 K, and includes the dipolar energy. We haven't tested the orbital moments against measurements.", "The remaining notes are on the crystal's structure and ground state.", "r²SCAN can give a metal moments that are too large, or that the real one lacks, and can choose the wrong order."], "values": {"anisotropy_constant_MJ_per_m3": -0.52, "anisotropy_energy_meV_per_magnetic_atom": -0.37, "easy_plane_at_right_angles_to": "c", "direction_is_clear_of_the_k_point_error": true, "field_that_turns_it_out_of_the_plane_T": 2.9, "spin_magnetisation_T": 0.45, "orbital_moments_μB": {"spins along c": {"Hf": -0.007, "Fe": 0.058, "Rh": 0.018}, "spins along a": {"Hf": -0.008, "Fe": 0.061, "Rh": 0.019}}}, "structure": {"cell": {"a": 4.301, "c": 6.125}, "sites": [["Hf", "1a", 0, 0, 0], ["Fe", "1d", 0.5, 0.5, 0.5], ["Rh", "4i", 0, 0.5, 0.2616], ["Zn", "1b", 0, 0, 0.5], ["Zn", "1c", 0.5, 0.5, 0]], "relaxed_in": "r²SCAN", "starting_structure": "a calculated one from the Open Quantum Materials Database"}, "ground_state": {"method": "r²SCAN", "program": "dft", "energy_above_hull_meV_per_atom": 0, "magnetic_order": "ferromagnetic"}, "notes_on_the_results": {"notes": ["Spin–orbit coupling is added to the collinear state by second variation. In r²SCAN the spin moments within atomic spheres are Hf −0.09, Fe 3.42, Rh 0.35 μB. The magnetic atoms are taken to be those of Fe.", "The spins lie in the plane at right angles to c. Along c they cost 0.368 meV per magnetic atom more, so K = −0.52 MJ/m³, to within about 0.04 from the k-points and how they are summed.", "In meV per magnetic atom, the energy along a less that along c is made of −0.351 from spin–orbit coupling in second variation with smearing, +0.001 from removing the smearing and −0.019 from the dipolar fields between the atoms (without a sample's shape). Half the change in each element's spin–orbit energy is Hf −0.040, Fe −0.055, Rh −0.238, Zn −0.004. That splits what two elements cause together equally between them, and would add up to the first part if second order were exact.", "Orbital moments are means over a site's atoms, projected on orthogonalised (Löwdin) atomic orbitals, in second variation, and positive where parallel to the atom's spin.", "As a magnet it has no easy axis, and so no magnetic hardness.", "The dipolar part is summed over the spin density of the run without spin–orbit coupling. It leaves out each atom's field on itself, taking an atom to be all the points that lie nearest to it.", "In its projected form, r²SCAN sees the spin density only along the direction that is being tested, so a tilt of the spins away from that direction has no exchange field.", "The finest k-mesh has 3,456 points. The directions' energies are summed on it by tetrahedra, which have no smearing but converge more slowly with the k-mesh. The density, the spin and orbital moments and the elements' shares have a Gaussian smearing of 0.1 eV. The PAW data and the cutoff, of 561 eV, are the defaults of the DFT code."]}, "run_times": {"this_property": ["r²SCAN single point (8 atoms, 432 k-points, spin-polarised): 22 s on 4 vCPUs (Intel Xeon).", "NumPy and SciPy, dipolar sum over the spin density: 4 s on 4 vCPUs (Intel Xeon).", "r²SCAN single point with force-theorem magnetic anisotropy, continued from the converged state (8 atoms, 432 k-points, 3,456-point k-mesh for the non-self-consistent bands, spin-polarised): 3.1 min on 4 vCPUs (Intel Xeon).", "Together these used 14 vCPU-minutes."]}}